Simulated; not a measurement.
{"formula": "PuICl", "space_group": "C2/m", "property": "magnetic ground state among collinear orders", "method": {"name": "r²SCAN+rVV10", "program": "dft", "known_error": "On compounds of Ce, Yb and the actinides in our tests, it told rightly whether a magnet has a net moment or is an antiferromagnet in 29 of 41, and gave moments to 30 of 43 that have no magnetic order."}, "notes": ["The moments are spins alone, and a site's is that within a sphere whose radius is about 0.4 of its atom's shortest bond.", "The values with spin–orbit coupling rest on a further run, with no atom moved and the spins started along c. All the others leave it out. A small change in an actinide's spin doesn't show that the coupling matters little.", "The polarisation is averaged over about 0.1 eV.", "A partly filled 5f shell has several states in r²SCAN, and a calculation can end in one that is up to 0.1 eV per atom above the lowest, with another gap and another ranking of the magnetic orders. In our tests, r²SCAN's volumes for metals with moments on plutonium ran from 6% too small to 10% too large. In our tests, r²SCAN put plutonium's dihalides, Pu₂Cl₅ and Pu₂Br₅ 50 to 150 meV per atom below mixtures of the metal and the trihalide. That is doubtful, since a study of the phase diagram of Pu and PuCl₃ found no lower chloride (Los Alamos report LADC-5728).", "The moments on plutonium are the spins alone, without the orbital moment, which opposes the spin and is usually as large or larger. The real moments on plutonium, and their order, may be quite different, and in many such metals they vanish. With five 5f electrons plutonium's real moment is about 1 μB at most, and with six it is zero, so a larger spin here doesn't mean a larger real moment.", "Without a U, r²SCAN+rVV10 can turn an insulating oxide or halide with moments into a metal.", "r²SCAN+rVV10 can give a metal moments that are too large, or that the real one lacks, and can choose the wrong order."], "caution": "Some of these results are doubtful; see the notes after them.", "values": {"magnetic_order": "ferromagnetic", "kind_of_order_is_decided_in_this_method": false, "net_moment_μB_per_formula_unit": 6.0, "magnetisation_T": 0.71, "site_moments_μB": {"Pu": 5.18, "I": -0.04}, "spin_polarisation_at_fermi_level_percent": 100, "whole_band_gap_of_the_insulating_spin_eV": 3.66, "with_spin_orbit": {"sizes_of_spin_moments_μB": {"Pu": 4.99}, "net_spin_moment_μB_per_formula_unit": 5.86}, "without_it_on_the_same_k_points": {"sizes_of_spin_moments_μB": {"Pu": 5.18}, "net_spin_moment_μB_per_formula_unit": 6.0}, "list_of_orders": [{"order": "parallel spins", "energy_meV_per_magnetic_atom": 0}, {"order": "spins opposed in none of the Pu–Pu pairs at 3.93 Å, none at 4.03 Å and all at 7.12 Å", "energy_meV_per_magnetic_atom": 0.9}, {"order": "spins opposed in none of the Pu–Pu pairs at 3.93 Å, all at 4.03 Å and none at 7.12 Å", "energy_meV_per_magnetic_atom": 88}, {"order": "spins opposed in none of the Pu–Pu pairs at 3.93 Å, all at 4.03 Å and all at 7.12 Å", "energy_meV_per_magnetic_atom": 89}, {"order": "spins opposed in all of the Pu–Pu pairs at 3.93 Å, none at 4.03 Å and all at 7.12 Å", "energy_meV_per_magnetic_atom": 151}]}, "structure": {"cell": {"a": 14.833, "b": 4.067, "c": 6.852, "beta": 108.15}, "sites": [["Pu", "4i", 0.2498, 0, 0.2456], ["I", "4i", 0.0967, 0, 0.8062], ["Cl", "4i", 0.3624, 0, 0.6613]], "relaxed_in": "r²SCAN+rVV10", "starting_structure": "a calculated one from the Alexandria database"}, "ground_state": {"method": "r²SCAN+rVV10", "program": "dft", "energy_above_hull_meV_per_atom": 75}, "notes_on_the_results": {"notes": ["By their coarse meshes of k-points, the list's energies can be several meV off.", "The magnetic order is undecided, since the lowest states are too close to rank with confidence. One of them has opposed spins and no net moment, and the values are for another.", "This is the lowest state found from 17 collinear starts. The list's distances and energies, per Pu, are from rougher runs with fewer k-points, on the structure relaxed from parallel spins. With the full k-points, and relaxed only where that promised a gain, the best other state lies 1.0 meV per Pu higher. The list leaves out further states, from +152 up.", "It is a half-metal, with its gap in the minority spin. DFT can miss strong correlation in the 5f bands of plutonium, so the real states at the Fermi level may be quite different.", "Spin–orbit coupling takes the ground state's density of states at the Fermi level from 0.70 to 0.00 per eV per atom. So large a change may come from a sharp peak, and is then unreliable."]}}